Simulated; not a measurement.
{"formula": "CdSbS2Cl", "space_group": "Pnma", "property": "point defect", "of": {"defect": "S vacancy", "site": ["S", "4c", 0.2392, 0.25, 0.3324]}, "method": {"name": "r²SCAN supercell at one k-point, searched from several starting structures in PBEsol, corrected for its size, and set against HSE06's band edges", "program": "VASP 6.6.1, with our DFT code for the band edges and the permittivity, and pydefect 0.10.1 for the correction", "known_error": "Seven anion vacancies' levels were 0.6 eV from measured ones on average; formation energies were 0.5 eV off for Schottky and Frenkel pairs, nearly all in halides, and a like calculation of neutral oxygen vacancies was 0.8 eV off."}, "notes": ["The remaining notes are on the crystal's structure and ground state.", "The gap in r²SCAN is typically 20 to 30% too narrow, by our tests."], "caution": "Some of these results are doubtful; see the notes after them.", "structure": {"cell": {"a": 9.689, "b": 3.923, "c": 12.589}, "sites": [["Cd", "4c", -0.0029, 0.25, 0.2321], ["Sb", "4c", 0.316, 0.25, 0.9654], ["S", "4c", 0.0516, 0.25, 0.6104], ["S", "4c", 0.2392, 0.25, 0.3324], ["Cl", "4c", 0.431, 0.25, 0.6084]], "relaxed_in": "r²SCAN", "starting_structure": "a measured one from the Crystallography Open Database"}, "values": {"host_band_gap_eV": 2.41, "stable_charges": null, "transition_levels": [{"charges": "+2/+1", "above_valence_band_eV": null, "below_conduction_band_eV": null}], "formation_energy_with_fermi_level_at_valence_band_top_eV": {"+2": -1.29, "+1": null}, "formation_energy_with_fermi_level_in_mid_gap_eV": 1.12, "growth_for_these_energies": {"favours_the_defect": "most", "chemical_potentials_from_elements_at_0_K_eV": {"S": -0.54}, "in_equilibrium_with": ["elemental Sb", "solid CdCl₂ from the Materials Project", "solid CdS from the Materials Project"]}, "opposite_growth": {"chemical_potentials_from_elements_at_0_K_eV": {"S": 0.0}, "in_equilibrium_with": ["elemental S"], "adds_to_formation_energy_eV": 0.54}}, "ground_state": {"method": "r²SCAN", "program": "our DFT code", "energy_above_hull_meV_per_atom": 0, "magnetic_order": "none"}, "notes_on_the_results": {"notes": ["Charges from +2 to −2 were calculated, in a supercell of 60 atoms whose images lie 9.7 Å apart. There, at one mean-value k-point, away from Γ, VASP relaxed 15 defect structures with PBEsol, and then, with r²SCAN, the best at each charge that the defect held. A relaxation stops, often at its first step in the second functional, once it is predicted to gain under 4 meV more in the first or 8 meV in the second, and that gain is counted. One that runs out of steps may have up to 50 meV left. The size correction (after Kumagai and Oba) uses a static permittivity of 14 to 63 by axis. Of two sites it is on the one that is lowest at a charge of +2, by 0.09 eV in PBEsol. Its other charges were started only there, and on another site its levels may differ.", "Aligned by the mean electrostatic potential, HSE06's valence-band top lies 0.32 eV below r²SCAN's, and its conduction-band bottom 0.15 eV above r²SCAN's, whose gap is 1.94 eV with the supercell's settings. These values leave out spin–orbit coupling, which narrows the ground state's gap by 0.06 eV. Unless it is said below, a deep level stays put while those edges move, so its depth changes by that edge's shift.", "The level (+2/+1) isn't settled: at a charge of +1, the search for a trapped electron found only one that has at most a quarter of its orbital on any one atom, and whose depth this method can't give. Whatever that state's energy, the charges +2 and 0 cross 1.51 eV above the valence-band top and 0.89 eV below the conduction-band bottom.", "At a charge of +2, its 2 nearest Cd (at first 2.63 to 2.66 Å away) move by 0.1 to 0.3 Å outwards, and its 2 nearest Sb (at first 2.63 Å away) move about 0.3 Å outwards. At a charge of 0, its 2 nearest Cd (at first 2.63 to 2.66 Å away) move by up to 0.3 Å outwards, and its 2 nearest Sb (at first 2.63 Å away) move about 0.25 Å inwards. At a charge of −2, one Sb atom nearby moves 1.2 Å towards the site, and then has 1 S at 2.53 Å, 1 Cd at 2.88 Å and 1 Sb at 2.90 Å.", "The following capture's numbers are only for information, and aren't settled, since the energy of one of its two charges isn't. At a charge of −2 the defect can capture a hole from the valence-band top, which frees 1.48 eV. The atoms then rearrange, by 25.5 amu^½ Å in mass-weighted distance, and give 0.66 eV to phonons, so the emission peaks at 0.82 eV. Of that relaxation, 0.18 eV is the correction for the cell's size, mostly for the ions' polarisation beyond it. The motion and its forces are only those within the cell. An atom moves by 1.5 Å or more, so that distance is too long if a like site lies nearer. By the forces that set off that motion, the phonons' mean energy is 17 meV, and so the Huang–Rhys factor is 39. That makes the band 0.25 eV wide at half its height in the cold, and 0.44 eV at 300 K. The two states' parabolas cross 0.25 eV up, which is the classical barrier to capture without light. Any error in HSE06's gap passes into these energies. This capture is at the level (−1/−2), 1.48 eV above the valence-band top and 0.93 eV below the conduction-band bottom. That isn't among the levels above, since the state at a charge of −1 misses being stable by 0.21 eV where it comes nearest. In that state, with one unpaired electron and 63% of the atoms' spin on two Sb, one Cd atom nearby moves 1.4 Å towards the site, and then has 2 Cl at 2.63 Å, 2 Sb at 2.98 to 3.01 Å and 2 S at 3.11 to 3.18 Å.", "These further numbers aren't settled. A state at a charge of +1 isn't counted, since a carrier might trap itself more deeply. If it is counted, then by r²SCAN's own states, at +2, +1, 0, −1 and −2, the metastable (+2/+1) lies 0.78 eV below the conduction-band bottom. At a charge of +1 the search for a trapped electron found one that is bound by 0.36 eV, but only 13% of it lies on its leading atom. The distortion that traps the electron costs 0.68 eV, so that its light would peak at 1.36 eV.", "Whether a charge more negative than +1 is stable isn't known, since that turns on an energy that this method can't give.", "These numbers aren't settled, and are only for information. The charges that came out stable are +2, 0 and −2. With the Fermi level at the valence-band top, the formation energy came out at 1.08 eV or less at a charge of +1, 1.74 eV at 0, 3.64 eV at −1 and 5.11 eV at −2. A bound isn't a run's energy, but that of the next charge with a weakly bound carrier added. Counted from the valence-band top, the runs put the level (+2/0) at 1.51 eV and the level (0/−2) at 1.69 eV.", "Cl₂ is taken as no richer than at 1000 K and 1 bar, and all else is at 0 K. With the Fermi level less than 0.65 eV above the valence-band top its energy is below zero, so it would form until it had pushed the Fermi level back.", "Only the nearest neighbours are listed, so longer bonds may be left out. HSE06 often makes so wide a gap too narrow, by a few tenths of an eV or, in the widest, by over 2 eV, so levels may lie further from one edge or both than is given, and one just inside the true gap may be missed. The edges' error also passes into the formation energies of charged states, and of those with a shallow or localised carrier."]}, "run_times": {"this_property": ["Our DFT code, r²SCAN single point, 2 runs (20 atoms): 15 s (20 k-points) and 27 s (84 k-points) on 4 vCPUs (AMD EPYC).", "Our DFT code, HSE06 single point with band energies (20 atoms, 24 k-points, bands at 3 k-points): 2.1 min on 32 vCPUs (AMD EPYC).", "Our DFT code, r²SCAN single point with band energies (20 atoms, 48 k-points, bands at 4 k-points): 20 s on 4 vCPUs (AMD EPYC).", "Our DFT code, r²SCAN DFPT Γ-point phonons, permittivity and Born charges with their ground state (20 atoms, 40 k-points, further k-points of its own for the field's response): 2.2 min on 16 vCPUs (AMD EPYC).", "pydefect, finite-size charge corrections, 22 runs: 2 to 5 s each on 4 vCPUs, summing to 52 s.", "Its runs, timed or not, include those on the perfect crystal, and any on an element, but not those behind its hull of competing phases."]}}